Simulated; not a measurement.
{"formula": "EuAl2", "space_group": "Fd-3m", "property": "magnetic ground state among collinear orders", "method": {"name": "r²SCAN", "program": "dft", "known_error": "On compounds whose moments are Eu's in our tests, it told rightly whether a magnet has a net moment or is an antiferromagnet in 40 of 65, gave a net moment to 25 of the 51 antiferromagnets, and gave moments to all 6 that have no magnetic order. Its competing phases and elements may have used one too. Put on one zero, their energies agreed within 0.13 meV per atom in nine of ten, but about one magnetic run in fifty ended in another state."}, "notes": ["The moments are spins alone, and a site's is that within a sphere whose radius is about 0.4 of its atom's shortest bond.", "r²SCAN puts Eu's filled 4f levels too high, which narrows the gap of a compound of divalent Eu or closes it, and its volume can be 5% too small.", "r²SCAN can choose the wrong magnetic order in a metal."], "caution": "Some of these results are doubtful; see the notes after them.", "values": {"magnetic_order": "antiferromagnetic", "kind_of_order_is_decided_in_this_method": true, "net_moment_μB_per_formula_unit": 0.0, "site_moments_μB": {"Eu": [6.86, -6.86]}, "list_of_orders": [{"order": "the ground state's order (spins opposed in half of the Eu–Eu pairs at 3.48 Å)", "energy_meV_per_magnetic_atom": -14.1}, {"order": "spins opposed in all of the Eu–Eu pairs at 3.48 Å", "energy_meV_per_magnetic_atom": -5.4}, {"order": "parallel spins", "energy_meV_per_magnetic_atom": 0}, {"order": "spins opposed in 1/4 of the Eu–Eu pairs at 3.48 Å", "energy_meV_per_magnetic_atom": 2.5}]}, "structure": {"origin_choice": 2, "cell": {"a": 8.042}, "sites": [["Eu", "8a", 0.125, 0.125, 0.125], ["Al", "16d", 0.5, 0.5, 0.5]], "relaxed_in": "r²SCAN", "starting_structure": "a calculated one from the Materials Project"}, "ground_state": {"method": "r²SCAN", "program": "dft", "energy_above_hull_meV_per_atom": 0}, "notes_on_the_results": {"notes": ["By their coarse meshes of k-points, the list's energies can be several meV off.", "Learned potentials relaxed some other structures of this formula and put them higher, and DFT didn't calculate them, so one may still be lower.", "Spins are opposed in half of the Eu–Eu pairs at 3.48 Å. The spins form alternating (110) layers, 2.8 Å apart.", "This is the lowest state found from five collinear starts. The list's distances and energies, per Eu, are from rougher runs with fewer k-points, on the structure relaxed from parallel spins. With the full k-points, and relaxed only where that promised a gain, this state lies 13.2 meV per Eu below parallel spins. Relaxing this order promised next to no gain, so its structure is the one to which the parallel start relaxed. The list leaves out further states, from +23 up."]}}